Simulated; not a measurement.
{"formula": "Ga2Te2S", "space_group": "Imm2", "property": "infrared spectrum", "method": {"name": "r²SCAN+rVV10, from the harmonic vibrations at Γ and the Born charges, with the response to a field in r²SCAN", "program": "dft", "known_error": "In our tests of r²SCAN on 200 measured infrared and Raman lines of 41 crystals, half of the frequencies were within 1.6% and nine in ten within 7%, soft ones worst, but no intensity was compared with a measurement."}, "notes": ["By symmetry, the optical modes are 2A2, seen in Raman spectra alone; and 4A1 + 2B1 + 4B2, seen in both Raman and infrared spectra.", "Only a few kinds of bond are examined in naming a mode's motion, so it may also stretch others.", "The lines are at their harmonic, transverse frequencies. Stability away from Γ wasn't calculated. Intensities are areas, averaged over directions and for a mole of the formula as it's written. A relative one has the largest as 100, and is null where symmetry forbids the line. Brackets give the direction of the field that is absorbed. Only the main shares of the kinetic energy are given.", "The values leave out spin–orbit coupling.", "The remaining notes are on the crystal's structure and ground state.", "The gap in r²SCAN+rVV10 is typically 20 to 30% too narrow, by our tests.", "With spin–orbit coupling a gap in r²SCAN+rVV10 is usually too narrow, so it needn't be nearer the real one than the gap without."], "values": {"infrared_active_lines": 10, "strongest_line_cm-1": 372, "its_intensity_km_per_mol": 527, "total_intensity_km_per_mol": 1259, "highest_polar_longitudinal_frequency_cm-1": 403, "lines": [{"frequency_cm-1": 64, "symmetry": "A2", "relative_intensity": null, "raman_active": true, "kinetic_energy": "Te 55%, Ga 45%"}, {"frequency_cm-1": 86, "symmetry": "B1 (∥ a)", "relative_intensity": 9, "raman_active": true, "kinetic_energy": "S 92%", "motion": "turns Ga₂S groups"}, {"frequency_cm-1": 87, "symmetry": "B2 (∥ b)", "relative_intensity": 0, "raman_active": true, "kinetic_energy": "Te 63%, Ga 32%"}, {"frequency_cm-1": 107, "symmetry": "A1 (∥ c)", "relative_intensity": 3, "raman_active": true, "kinetic_energy": "Te 82%, Ga 18%"}, {"frequency_cm-1": 148, "symmetry": "A1 (∥ c)", "relative_intensity": 2, "raman_active": true, "kinetic_energy": "Ga 53%, S 29%, Te 18%", "motion": "bends Ga₂S groups"}, {"frequency_cm-1": 175, "symmetry": "A2", "relative_intensity": null, "raman_active": true, "kinetic_energy": "Ga 55%, Te 45%", "motion": "stretches Ga–Te"}, {"frequency_cm-1": 176, "symmetry": "B1 (∥ a)", "relative_intensity": 56, "raman_active": true, "kinetic_energy": "Ga 64%, Te 36%", "motion": "stretches Ga–Te"}, {"frequency_cm-1": 176, "symmetry": "B2 (∥ b)", "relative_intensity": 4, "raman_active": true, "kinetic_energy": "Te 56%, Ga 34%", "motion": "stretches Ga–Te"}, {"frequency_cm-1": 202, "symmetry": "A1 (∥ c)", "relative_intensity": 31, "raman_active": true, "kinetic_energy": "Ga 60%, Te 40%", "motion": "stretches Ga–Te"}, {"frequency_cm-1": 207, "symmetry": "B2 (∥ b)", "relative_intensity": 10, "raman_active": true, "kinetic_energy": "Ga 79%, Te 21%", "motion": "stretches Ga–Te"}, {"frequency_cm-1": 351, "symmetry": "A1 (∥ c)", "relative_intensity": 24, "raman_active": true, "kinetic_energy": "S 63%, Ga 36%", "motion": "stretches Ga–S symmetrically"}, {"frequency_cm-1": 372, "symmetry": "B2 (∥ b)", "relative_intensity": 100, "raman_active": true, "kinetic_energy": "S 77%, Ga 23%", "motion": "stretches Ga–S antisymmetrically"}]}, "structure": {"cell": {"a": 4.109, "b": 11.98, "c": 5.752}, "sites": [["Ga", "4d", 0, 0.1501, 0], ["Te", "4d", 0, 0.3463, 0.2066], ["S", "2a", 0, 0, 0.2287]], "relaxed_in": "r²SCAN+rVV10", "starting_structure": "a calculated one, made by putting other elements into a structure from the Materials Project or the Crystallography Open Database and relaxing it with the learned potential PET-OMat"}, "ground_state": {"method": "r²SCAN+rVV10", "program": "dft", "energy_above_hull_meV_per_atom": 35, "magnetic_order": "none"}, "notes_on_the_results": {"notes": ["The Born charges, as means over directions and each element's atoms, are 2.63 for Ga, −1.54 for Te and −2.19 for S. A line's dipole needn't follow from the mean Born charges, since their principal values run from −2.23 to −0.65 for Te and from −3.44 to −1.18 for S."]}, "run_times": {"this_property": ["r²SCAN+rVV10 finite-difference Γ-point phonons with their ground state (5 atoms, 120 k-points): 18 s on 16 vCPUs (AMD EPYC).", "r²SCAN DFPT permittivity and Born charges with their ground state (5 atoms, 120 k-points, 360-point k-mesh for the density and further k-points of its own for the field's response): 2.0 min on 4 vCPUs (Intel Xeon).", "Together these used 13 vCPU-minutes."]}}